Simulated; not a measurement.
{"formula": "Sm(OH)2Cl", "space_group": "Pnma", "property": "infrared spectrum", "method": {"name": "r²SCAN, from the harmonic vibrations at Γ and the Born charges", "program": "our DFT code", "known_error": "In our tests of r²SCAN on 200 measured infrared and Raman lines of 41 crystals, half of the frequencies were within 1.6% and nine in ten within 7%, soft ones worst, but no intensity was compared with a measurement; none of those tests used our PAW files with 4f in the core."}, "notes": ["By symmetry, the optical modes are 12Ag + 6B1g + 12B2g + 6B3g, seen in Raman spectra alone; 11B1u + 5B2u + 11B3u, seen in infrared spectra alone; and 6Au, seen in neither.", "Only a few kinds of bond are examined in naming a mode's motion, so it may also stretch others.", "The lines are at their harmonic, transverse frequencies. Stability away from Γ wasn't calculated. Intensities are areas, averaged over directions and for a mole of the formula as it's written. A relative one has the largest as 100, and is null where symmetry forbids the line. Brackets give the direction of the field that is absorbed. Only the main shares of the kinetic energy are given.", "Harmonic stretches of bonds to H lie several per cent above the real ones.", "The remaining notes are on the crystal's structure and ground state.", "Sm is calculated as trivalent, with its 4f electrons held in the core, so their moment and levels are left out. Its PAW file is pslibrary's, regenerated with an added f projector that was set by agreement with VASP.", "Sm's empty 4f level may really lie below the conduction band, and narrow the gap.", "The gap in r²SCAN is usually too narrow, unless a real 4f level lies inside it."], "caution": "Some of these results are doubtful; see the notes after them.", "values": {"infrared_active_lines": 27, "strongest_line_cm-1": 574, "its_intensity_km_per_mol": 576, "total_intensity_km_per_mol": 2894, "highest_polar_longitudinal_frequency_cm-1": 3734, "lines": [{"frequency_cm-1": 29, "symmetry": "B3u (∥ a)", "relative_intensity": 0, "raman_active": false, "kinetic_energy": "Sm 80%, O 15%"}, {"frequency_cm-1": 49, "symmetry": "Au", "relative_intensity": null, "raman_active": false, "kinetic_energy": "Sm 82%"}, {"frequency_cm-1": 72, "symmetry": "B1u (∥ c)", "relative_intensity": 1, "raman_active": false, "kinetic_energy": "Sm 74%"}, {"frequency_cm-1": 87, "symmetry": "Ag", "relative_intensity": null, "raman_active": true, "kinetic_energy": "Cl 79%, Sm 18%"}, {"frequency_cm-1": 98, "symmetry": "B1u (∥ c)", "relative_intensity": 6, "raman_active": false, "kinetic_energy": "Cl 83%"}, {"frequency_cm-1": 98, "symmetry": "B3g", "relative_intensity": null, "raman_active": true, "kinetic_energy": "Sm 63%, Cl 35%"}, {"frequency_cm-1": 106, "symmetry": "Ag", "relative_intensity": null, "raman_active": true, "kinetic_energy": "Sm 66%, Cl 31%"}, {"frequency_cm-1": 107, "symmetry": "B2g", "relative_intensity": null, "raman_active": true, "kinetic_energy": "Sm 90%"}, {"frequency_cm-1": 109, "symmetry": "B1g", "relative_intensity": null, "raman_active": true, "kinetic_energy": "Sm 88%"}, {"frequency_cm-1": 137, "symmetry": "B2u (∥ b)", "relative_intensity": 20, "raman_active": false, "kinetic_energy": "Cl 82%, Sm 17%"}, {"frequency_cm-1": 139, "symmetry": "B3g", "relative_intensity": null, "raman_active": true, "kinetic_energy": "Cl 64%, Sm 35%"}, {"frequency_cm-1": 142, "symmetry": "B3u (∥ a)", "relative_intensity": 5, "raman_active": false, "kinetic_energy": "Cl 91%"}, {"frequency_cm-1": 145, "symmetry": "B2g", "relative_intensity": null, "raman_active": true, "kinetic_energy": "Cl 92%"}, {"frequency_cm-1": 145, "symmetry": "Au", "relative_intensity": null, "raman_active": false, "kinetic_energy": "Cl 95%"}, {"frequency_cm-1": 150, "symmetry": "B1g", "relative_intensity": null, "raman_active": true, "kinetic_energy": "Cl 89%"}, {"frequency_cm-1": 165, "symmetry": "Ag", "relative_intensity": null, "raman_active": true, "kinetic_energy": "Sm 70%, Cl 21%"}, {"frequency_cm-1": 170, "symmetry": "B2g", "relative_intensity": null, "raman_active": true, "kinetic_energy": "Sm 82%"}, {"frequency_cm-1": 179, "symmetry": "B3u (∥ a)", "relative_intensity": 22, "raman_active": false, "kinetic_energy": "Cl 77%, Sm 17%"}, {"frequency_cm-1": 182, "symmetry": "B1u (∥ c)", "relative_intensity": 6, "raman_active": false, "kinetic_energy": "Cl 77%"}, {"frequency_cm-1": 186, "symmetry": "Ag", "relative_intensity": null, "raman_active": true, "kinetic_energy": "Cl 61%, Sm 35%"}, {"frequency_cm-1": 223, "symmetry": "B2g", "relative_intensity": null, "raman_active": true, "kinetic_energy": "Cl 84%"}, {"frequency_cm-1": 272, "symmetry": "Au", "relative_intensity": null, "raman_active": false, "kinetic_energy": "O 80%, Sm 16%", "motion": "shifts OH groups"}, {"frequency_cm-1": 273, "symmetry": "B2u (∥ b)", "relative_intensity": 50, "raman_active": false, "kinetic_energy": "O 80%", "motion": "shifts OH groups"}, {"frequency_cm-1": 285, "symmetry": "B1u (∥ c)", "relative_intensity": 32, "raman_active": false, "kinetic_energy": "O 80%", "motion": "shifts OH groups"}, {"frequency_cm-1": 287, "symmetry": "B3u (∥ a)", "relative_intensity": 0, "raman_active": false, "kinetic_energy": "O 81%", "motion": "shifts OH groups"}, {"frequency_cm-1": 289, "symmetry": "B2g", "relative_intensity": null, "raman_active": true, "kinetic_energy": "O 84%", "motion": "shifts OH groups"}, {"frequency_cm-1": 291, "symmetry": "Ag", "relative_intensity": null, "raman_active": true, "kinetic_energy": "O 81%", "motion": "shifts OH groups"}, {"frequency_cm-1": 299, "symmetry": "B2u (∥ b)", "relative_intensity": 0, "raman_active": false, "kinetic_energy": "O 94%", "motion": "shifts OH groups"}, {"frequency_cm-1": 302, "symmetry": "Au", "relative_intensity": null, "raman_active": false, "kinetic_energy": "O 92%", "motion": "shifts OH groups"}, {"frequency_cm-1": 322, "symmetry": "B1g", "relative_intensity": null, "raman_active": true, "kinetic_energy": "O 97%", "motion": "shifts OH groups"}, {"frequency_cm-1": 323, "symmetry": "B3g", "relative_intensity": null, "raman_active": true, "kinetic_energy": "O 97%", "motion": "shifts OH groups"}, {"frequency_cm-1": 331, "symmetry": "B1u (∥ c)", "relative_intensity": 20, "raman_active": false, "kinetic_energy": "O 85%", "motion": "shifts OH groups"}, {"frequency_cm-1": 334, "symmetry": "B3u (∥ a)", "relative_intensity": 0, "raman_active": false, "kinetic_energy": "O 85%", "motion": "shifts OH groups"}, {"frequency_cm-1": 338, "symmetry": "B3g", "relative_intensity": null, "raman_active": true, "kinetic_energy": "O 96%", "motion": "shifts OH groups"}, {"frequency_cm-1": 339, "symmetry": "B1g", "relative_intensity": null, "raman_active": true, "kinetic_energy": "O 96%", "motion": "shifts OH groups"}, {"frequency_cm-1": 364, "symmetry": "Ag", "relative_intensity": null, "raman_active": true, "kinetic_energy": "O 94%", "motion": "shifts OH groups"}, {"frequency_cm-1": 365, "symmetry": "B2g", "relative_intensity": null, "raman_active": true, "kinetic_energy": "O 94%", "motion": "shifts OH groups"}, {"frequency_cm-1": 380, "symmetry": "B3u (∥ a)", "relative_intensity": 11, "raman_active": false, "kinetic_energy": "O 82%", "motion": "shifts OH groups"}, {"frequency_cm-1": 388, "symmetry": "Ag", "relative_intensity": null, "raman_active": true, "kinetic_energy": "O 92%", "motion": "shifts OH groups"}, {"frequency_cm-1": 389, "symmetry": "B2g", "relative_intensity": null, "raman_active": true, "kinetic_energy": "O 92%", "motion": "shifts OH groups"}, {"frequency_cm-1": 397, "symmetry": "B1u (∥ c)", "relative_intensity": 0, "raman_active": false, "kinetic_energy": "O 82%", "motion": "shifts OH groups"}, {"frequency_cm-1": 411, "symmetry": "Ag", "relative_intensity": null, "raman_active": true, "kinetic_energy": "O 92%", "motion": "shifts OH groups"}, {"frequency_cm-1": 413, "symmetry": "B2g", "relative_intensity": null, "raman_active": true, "kinetic_energy": "O 91%", "motion": "shifts OH groups"}, {"frequency_cm-1": 448, "symmetry": "B3u (∥ a)", "relative_intensity": 10, "raman_active": false, "kinetic_energy": "O 88%", "motion": "shifts OH groups"}, {"frequency_cm-1": 465, "symmetry": "B1u (∥ c)", "relative_intensity": 0, "raman_active": false, "kinetic_energy": "O 86%", "motion": "shifts OH groups"}, {"frequency_cm-1": 574, "symmetry": "B2u (∥ b)", "relative_intensity": 100, "raman_active": false, "kinetic_energy": "H 94%", "motion": "turns OH groups"}, {"frequency_cm-1": 575, "symmetry": "Au", "relative_intensity": null, "raman_active": false, "kinetic_energy": "H 94%", "motion": "turns OH groups"}, {"frequency_cm-1": 594, "symmetry": "B3g", "relative_intensity": null, "raman_active": true, "kinetic_energy": "H 99%", "motion": "turns OH groups"}, {"frequency_cm-1": 595, "symmetry": "B1g", "relative_intensity": null, "raman_active": true, "kinetic_energy": "H 99%", "motion": "turns OH groups"}, {"frequency_cm-1": 717, "symmetry": "B1u (∥ c)", "relative_intensity": 57, "raman_active": false, "kinetic_energy": "H 91%", "motion": "turns OH groups"}, {"frequency_cm-1": 718, "symmetry": "Ag", "relative_intensity": null, "raman_active": true, "kinetic_energy": "H 95%", "motion": "turns OH groups"}, {"frequency_cm-1": 722, "symmetry": "Au", "relative_intensity": null, "raman_active": false, "kinetic_energy": "H 95%", "motion": "turns OH groups"}, {"frequency_cm-1": 728, "symmetry": "B2u (∥ b)", "relative_intensity": 0, "raman_active": false, "kinetic_energy": "H 94%", "motion": "turns OH groups"}, {"frequency_cm-1": 733, "symmetry": "B3u (∥ a)", "relative_intensity": 0, "raman_active": false, "kinetic_energy": "H 92%", "motion": "turns OH groups"}, {"frequency_cm-1": 735, "symmetry": "B1g", "relative_intensity": null, "raman_active": true, "kinetic_energy": "H 98%", "motion": "turns OH groups"}, {"frequency_cm-1": 737, "symmetry": "B2g", "relative_intensity": null, "raman_active": true, "kinetic_energy": "H 95%", "motion": "turns OH groups"}, {"frequency_cm-1": 741, "symmetry": "B3g", "relative_intensity": null, "raman_active": true, "kinetic_energy": "H 98%", "motion": "turns OH groups"}, {"frequency_cm-1": 776, "symmetry": "B3u (∥ a)", "relative_intensity": 11, "raman_active": false, "kinetic_energy": "H 93%", "motion": "turns OH groups"}, {"frequency_cm-1": 790, "symmetry": "B1u (∥ c)", "relative_intensity": 0, "raman_active": false, "kinetic_energy": "H 92%", "motion": "turns OH groups"}, {"frequency_cm-1": 803, "symmetry": "B2g", "relative_intensity": null, "raman_active": true, "kinetic_energy": "H 91%", "motion": "turns OH groups"}, {"frequency_cm-1": 805, "symmetry": "Ag", "relative_intensity": null, "raman_active": true, "kinetic_energy": "H 92%", "motion": "turns OH groups"}, {"frequency_cm-1": 3686, "symmetry": "Ag", "relative_intensity": null, "raman_active": true, "kinetic_energy": "H 94%", "motion": "stretches O–H"}, {"frequency_cm-1": 3687, "symmetry": "B3u (∥ a)", "relative_intensity": 47, "raman_active": false, "kinetic_energy": "H 94%", "motion": "stretches O–H"}, {"frequency_cm-1": 3688, "symmetry": "B1u (∥ c)", "relative_intensity": 18, "raman_active": false, "kinetic_energy": "H 94%", "motion": "stretches O–H"}, {"frequency_cm-1": 3691, "symmetry": "B2g", "relative_intensity": null, "raman_active": true, "kinetic_energy": "H 94%", "motion": "stretches O–H"}, {"frequency_cm-1": 3719, "symmetry": "B3u (∥ a)", "relative_intensity": 80, "raman_active": false, "kinetic_energy": "H 94%", "motion": "stretches O–H"}, {"frequency_cm-1": 3721, "symmetry": "Ag", "relative_intensity": null, "raman_active": true, "kinetic_energy": "H 94%", "motion": "stretches O–H"}, {"frequency_cm-1": 3722, "symmetry": "B1u (∥ c)", "relative_intensity": 2, "raman_active": false, "kinetic_energy": "H 94%", "motion": "stretches O–H"}, {"frequency_cm-1": 3733, "symmetry": "B2g", "relative_intensity": null, "raman_active": true, "kinetic_energy": "H 94%", "motion": "stretches O–H"}]}, "structure": {"cell": {"a": 12.663, "b": 3.752, "c": 6.263}, "sites": [["Sm", "4c", 0.0609, 0.25, 0.2483], ["O", "4c", 0.0444, 0.25, 0.6332], ["O", "4c", 0.4184, 0.25, 0.5003], ["H", "4c", 0.1136, 0.25, 0.6988], ["H", "4c", 0.3475, 0.25, 0.4432], ["Cl", "4c", 0.2809, 0.25, 0.9092]], "relaxed_in": "r²SCAN", "starting_structure": "a measured one from the Crystallography Open Database"}, "ground_state": {"method": "r²SCAN", "program": "our DFT code", "energy_above_hull_meV_per_atom": 0, "magnetic_order_without_4f_moments": "none"}, "notes_on_the_results": {"notes": ["The second strongest line, at 3719 cm⁻¹, is 80% as strong as the strongest, so a small error could make them change places.", "The Born charges, as means over directions and each element's atoms, are 3.81 for Sm, −1.73 for O, 0.47 for H and −1.28 for Cl. A line's dipole needn't follow from the mean Born charges, since their principal values run from −2.01 to −1.31 for O and from −1.63 to −0.86 for Cl."]}, "run_times": {"this_property": ["Our DFT code, r²SCAN DFPT Γ-point phonons, permittivity and Born charges with their ground state (24 atoms, 30 k-points, 96-point k-mesh for the field's response in a reduced basis): 5.6 min on 16 vCPUs (AMD EPYC)."]}}